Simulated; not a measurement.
{"defect": "a vacancy of O", "passivant": "NH", "place": "0.1 Å into the In₀.₅Ga₀.₅As from interface 1, the upper cation-terminated (001) face of In₀.₅Ga₀.₅As under Al₂O₃", "stack": "Al₂O₃ on cation-terminated In₀.₅Ga₀.₅As(001)", "series": ["the passivants of one O vacancy (at O106, a vacancy of O) in a stack of Al₂O₃ on cation-terminated In₀.₅Ga₀.₅As(001), by the passivant"], "model": "The clean cell has 262 atoms and is 11.8 × 11.7 Å in the plane. It repeats 19 Å of In₀.₅Ga₀.₅As and 13 Å of amorphous Al₂O₃, with no vacuum. The cell is a periodic stack of 19 Å of In₀.₅Ga₀.₅As(001), at its own r²SCAN lattice in the plane, and 13 Å of amorphous Al₂O₃, of about 3.2 g/cm³. The alloy is ordered, with In and Ga in alternate planes that are normal to the interface. The channel's two faces have 19 In–O, 14 Ga–O and 2 Ga–H bonds. The film has just enough oxygen to close every shell. The learned potentials NEP89 and PET-MAD melted the film and cooled it over about 140 ps, with restraints that kept the faces' chosen bonds, the layers and a small dipole, and kept it from crystallising. It was chosen from several such quenches for a clean gap and a weak field in the channel, in r²SCAN. r²SCAN made and undid 12 defects in it, to let it settle, and relaxed its atoms and its period. A real interface has many local structures, and this is only one model. The disorder of so small a cell leaves a built-in field of about 0.5 V/nm in the film, in HSE06, which shifts its levels with depth.", "method": "Plane-wave PAW DFT in our DFT code, with waves that fade out about a cutoff of 510 eV and end at 561, the one k-point (¼, ¼, ¼) and 0.01 eV of Gaussian smearing. The meta-GGA r²SCAN and the screened hybrid HSE06 each relaxed all the atoms, at a fixed lattice. The learned potential PET-MAD, which knows no charge, relaxed 52 starts of the bare defect and 88 with the passivant, and proposed their forms. Rough neutral single points, and then the relaxed states' orbitals, suggested which charges could be stable with the Fermi level between about -1.6 and 2.5 eV on HSE06's scale below. No charge past ±4 was tried, nor past ±2 in a cell that differs from the clean one only by an O atom or an added H. r²SCAN relaxed the likeliest forms, and any that were built by rule, with the charge +2, +1, 0, −1 or −2 when bare and +2, +1, 0 or −2 with the passivant. In each charge that the bare defect or the passivated one held, it also relaxed any new form among the lowest two that another learned potential found from those forms and 32 or more distortions. For the bare and the passivated defect that search had two rounds, whose starts and forms are counted together, repeats included. The second had more and other distortions, and handed up to twice as many forms to r²SCAN. HSE06 relaxed the lowest of them, and further starts. Each charge's lowest state was then solved again with a free spin and a search for lower electronic states. A charge counts only if it stays at the defect, and its periodic images are removed by this study's own solution of Komsa and Pasquarello's model for layered dielectrics. The single points are only of the charges that HSE06 holds. So small a cell can't show a shallow level. A layer's band edges are calculated apart, in the same functional on a k-mesh, and lined up by the potential at its inner atoms. They are the bulk material's, and lack a thin layer's confinement, though a monolayer's are those of the lone sheet. A crystal's have r²SCAN's shift from spin–orbit coupling, which nothing else has, and a glass's lie in the tails of its bands. No energy has vibrations or temperature.", "known_errors": "Against 10 measured activation energies of H₂'s reaction with dangling bonds and of the H's loss, with zero-point terms, HSE06 was 0.35 eV off on average (16% of their size). That missed our marks, but beat predicting no change between like cases. The others' mean misses were: HISS 0.36 eV (17%), r²SCAN 0.39 eV (18%). At the Si and Ge of a channel, its barriers counted from H₂ in the gas were on average 0.33 eV too low (21%), and its energies to free an H atom 0.48 eV too high (18%). Some of the measured barriers count from H₂ dissolved in the oxide, which could move that first error by 0.1 eV (6%) either way. Those are all in Si, SiGe, SiC or SiO₂, and no other material's, passivant's or step's energy was checked. r²SCAN's anharmonic X–H stretches were on average 2.6% from 12 measured ones, some of them on free surfaces. That failed our check, as it did no better between like cases than predicting no change. Against 10 measured levels of dangling bonds at Si and SiC under SiO₂, HSE06 was 0.58 eV off on average (28% of the gap). That failed our check, as it did no better between like cases than predicting no change. On Si its +1/0 levels were on average 0.31 eV too low (28%), and its 0/−1 levels 0.13 eV too high (12%). On SiC those of a C adatom over a second-layer C, which may not be the measured centre, were 2.01 eV too high (62%). Against 46 measured levels of main-group defects in bulk crystals, placed in the middle of such stacks' channels, HSE06 gave a value for 43, and was 0.13 eV off on average (7% of the gap). That missed our marks, but beat predicting no change between like cases. Against 24 measured levels of transition metals placed likewise, HSE06 was 0.18 eV off on average (13% of the gap). That passed our check. Against 9 measured levels in insulators, which are less surely assigned, HSE06 gave a value for 7, and was 0.54 eV off on average (8% of the insulator's calculated gap), mostly too low. That missed our marks, but beat predicting no change between like cases. Against 36 measured valence offsets at insulators, HSE06 was 0.73 eV off on average (36% of their size), mostly too low. That missed our marks, but beat predicting no change between like cases. HSE06's isotropic hyperfine couplings were a median of 22% from 9 measured ones. That missed our marks, but beat predicting no change between like cases. This stack's HSE06 barrier for holes from In₀.₅Ga₀.₅As into amorphous Al₂O₃, as a mean over its interfaces, is 0.50 eV (19%) under one laboratory's measurement. This stack's HSE06 barrier for electrons from the valence edge of In₀.₅Ga₀.₅As into amorphous Al₂O₃, as a mean over its interfaces, is 0.08 eV (2%) under the median of 2 laboratories' measurements. A 4×4 k-mesh moved r²SCAN's formation energies of seven defects by up to 0.03 eV (about 1%) in a stack on Si that is 12 Å wide, and a Si vacancy's by 0.18 eV (about 5%) in one of 11 Å. The search for forms had one round unless the method says two, and it can miss a lower one, above all in a glass. After one round, a harder search put some charge over 0.1 eV lower in r²SCAN in 18 of 70 random defects, by 0.55 eV on average (19% of those formation energies) and up to 1.3. After two, a third round did so in 8 of 50 others, by 0.47 eV on average (23% of those formation energies) and up to 1.0. A state with fewer than two unpaired electrons had our DFT code's light search for lower electronic states, and its standard one lowered none of 180 such states. In 139 defects, VASP's r²SCAN levels on the same structures differed by 0.02 eV on average (0.8% of the first layer's HSE06 gap). In 73 cases drawn at random, a wider search from another seed found a passivated form over 0.1 eV lower in r²SCAN for 21, by up to 3.44 eV (74% of its binding energy). In 69 cases, VASP's r²SCAN binding energy on the same structures differed by 0.03 eV on average (0.5%).", "notes": ["Bare: At a level outside the gap of In₀.₅Ga₀.₅As, one of the two charges would in time give its carrier to those bands. It stays at the defect here, since this thin cell's gap is wider or its own atoms hold it.", "With the passivant: Other charges were tried only in r²SCAN, which gave none that HSE06 took up. This cell can't show a shallow level."], "conventions": "Edges, levels and orbitals count from each functional's own valence edge of In₀.₅Ga₀.₅As, where that layer comes nearest to the bare defect. A built-in field makes that edge vary with depth, which moves any energy that changes the charge. A binding energy is what it takes to remove the passivant, and a reaction energy is negative where passivation gives energy off. An energy at an edge or at mid-gap has the Fermi level there in In₀.₅Ga₀.₅As, and each defect in its lowest held charge. Atoms keep their numbers in the clean stack, added ones follow those, and z runs across the layers. Each near atom is at its periodic image nearest the defect, so a bond may cross the cell's edge. An IAO charge is an atom's charge in our DFT code's intrinsic atomic orbitals.", "band_edges_eV": {"HSE06": {"In₀.₅Ga₀.₅As": {"valence": 0.0, "conduction": 0.52}, "amorphous Al₂O₃": {"valence": -2.36, "conduction": 3.08}}, "HISS": {"In₀.₅Ga₀.₅As": {"valence": 0.0, "conduction": 0.84}, "amorphous Al₂O₃": {"valence": -2.87, "conduction": 3.64}}, "TASK": {"In₀.₅Ga₀.₅As": {"valence": 0.0, "conduction": 0.83}, "amorphous Al₂O₃": {"valence": -1.89, "conduction": 4.22}}, "r²SCAN": {"In₀.₅Ga₀.₅As": {"valence": 0.0}, "amorphous Al₂O₃": {"valence": -1.74, "conduction": 2.63}}, "G₀W₀ from HSE06, in the bulk crystal, on HSE06's scale, with no like correction to the defect's levels": {"known_error": "G₀W₀'s edges aren't shown to be better than the hybrids'. It has no vertex terms or vibrations, its gap of Si is 1.41 eV, or 26% over the 1.12 measured at room temperature, and a start from r²SCAN made seven crystals' gaps 6 to 15% narrower.", "In₀.₅Ga₀.₅As": {"valence": -0.53, "conduction": 0.14}}}, "binding_energy_eV": {"against a free NH radical": {"with both in charge 0": {"HSE06": 4.14, "HISS": 4.23, "r²SCAN": 4.26}, "at the valence edge": {"HSE06": 4.14, "HISS": 4.23, "r²SCAN": 4.26}, "at mid-gap": {"HSE06": 4.14, "HISS": 4.23, "r²SCAN": 4.26}, "at the conduction edge": {"HSE06": 4.14, "HISS": 4.23, "r²SCAN": 4.26}}}, "effect on the gap of In₀.₅Ga₀.₅As": {"bare, it is neutral across the gap; with the passivant, it is neutral across the gap": ["HSE06", "HISS", "r²SCAN"]}, "lowest_held_charges_as_the_Fermi_level_rises_through_that_gap": {"bare": {"HSE06": ["0"], "HISS": ["0"], "TASK": ["0"], "r²SCAN": ["0"]}, "passivated": {"HSE06": ["0"], "HISS": ["0"], "r²SCAN": ["0"]}}, "charge_transition_levels_eV": {"bare": {"+2/+1, which are never the lowest together in HSE06": {"HSE06": -0.18, "HISS": 0.02, "TASK": -0.48}, "+2/0": {"HSE06": -0.26, "HISS": -0.13, "TASK": -0.5, "r²SCAN": -0.49}, "+1/0, which are never the lowest together in HSE06": {"HSE06": -0.33, "HISS": -0.27, "TASK": -0.53}, "0/−1, which are never the lowest together in HSE06": {"HSE06": 2.84, "HISS": 3.2, "TASK": 3.03, "r²SCAN": 2.59}, "0/−2": {"HSE06": 2.01, "HISS": 2.33, "TASK": 2.06, "r²SCAN": 1.76}, "−1/−2, which are never the lowest together in HSE06": {"HSE06": 1.18, "HISS": 1.46, "TASK": 1.09, "r²SCAN": 0.94}}, "passivated": "No deep level was found."}, "agreement_of_the_functionals": {"spread_of_the_binding_energy_at_mid-gap": "0.12 eV, or 3% of HSE06's binding energy", "all_give_the_reaction_with_the_elements_one_sign": true, "all_give_one_effect_on_the_gap": true}, "bare_at_mid-gap_in_HSE06": [{"charge": "0", "net_spin_moment_mu_B": 0, "atoms": [{"atom": "Al177", "bonds_angstrom": {"O235": 1.756, "O149": 1.792, "O173": 1.823, "O116": 1.865}, "bond_angles_degrees": [104.0, 107.6, 108.5, 111.3, 112.4, 112.9], "iao_charge": 1.32, "iao_charge_in_the_clean_stack": 1.35}, {"atom": "Ga104", "bonds_angstrom": {"O116": 1.964, "As95": 2.439, "As96": 2.629, "In103": 2.658}, "bond_angles_degrees": [90.0, 92.0, 111.1, 118.0, 119.3, 127.9], "iao_charge": 0.27, "iao_charge_in_the_clean_stack": 0.61}, {"atom": "In103", "bonds_angstrom": {"O115": 2.137, "Ga104": 2.658, "As93": 2.69, "As92": 2.722}, "bond_angles_degrees": [100.7, 101.2, 107.2, 109.8, 114.8, 121.4], "iao_charge": 0.43, "iao_charge_in_the_clean_stack": 0.8}, {"atom": "In99", "bonds_angstrom": {"O105": 2.091, "O111": 2.201, "As89": 2.592, "As96": 2.745}, "bond_angles_degrees": [87.2, 95.4, 104.3, 110.6, 112.8, 142.1], "iao_charge": 0.84, "iao_charge_in_the_clean_stack": 0.95}, {"atom": "O184", "bonds_angstrom": {"Al202": 1.703, "Al207": 1.795, "Al143": 2.068}, "bond_angles_degrees": [87.8, 124.8, 133.3], "iao_charge": -0.91, "iao_charge_in_the_clean_stack": -0.9}, {"atom": "Al130", "bonds_angstrom": {"O139": 1.743, "O176": 1.768, "O229": 1.789, "O182": 1.877}, "bond_angles_degrees": [95.2, 100.2, 101.7, 108.5, 125.0, 129.0], "iao_charge": 1.39, "iao_charge_in_the_clean_stack": 1.35}, {"atom": "O167", "bonds_angstrom": {"Al241": 1.783, "Al138": 1.888, "In101": 2.315}, "bond_angles_degrees": [99.6, 111.8, 133.8], "iao_charge": -0.87, "iao_charge_in_the_clean_stack": -0.89}, {"atom": "O149", "bonds_angstrom": {"Al177": 1.792, "Al138": 1.839, "Al233": 1.967}, "bond_angles_degrees": [114.4, 116.5, 124.6], "iao_charge": -0.89, "iao_charge_in_the_clean_stack": -0.9}], "distances_across_the_defect_angstrom": {"Ga104–In103": 2.66, "Al177–Ga104": 3.23, "Al177–In103": 4.09}, "new_bonds_angstrom": {"In101–O167": 2.32, "In103–Ga104": 2.66, "Al143–O184": 2.07, "O149–Al177": 1.79, "O209–Al233": 2.03}, "broken_bonds_angstrom": {"In99–O184": 2.82, "Al130–O167": 2.78, "O149–Al241": 3.04, "O167–Al210": 2.34, "O176–Al252": 3.02}, "largest_move_of_a_host_atom_angstrom": {"within 5 Å": 1.08, "beyond": 0.94}, "included_correction_for_periodic_images_eV": -0.08}], "passivated_in_HSE06": [{"charge": "0", "net_spin_moment_mu_B": 0, "atoms": [{"atom": "N263", "bonds_angstrom": {"H264": 1.021, "Al177": 1.868, "Ga104": 2.022, "In103": 2.151}, "bond_angles_degrees": [93.6, 95.2, 97.6, 115.2, 119.6, 122.6], "iao_charge": -0.91}, {"atom": "H264", "bonds_angstrom": {"N263": 1.021}, "iao_charge": 0.29}, {"atom": "As96", "bonds_angstrom": {"Ga104": 2.453, "Ga88": 2.466, "In83": 2.621}, "bond_angles_degrees": [92.3, 101.5, 103.4], "iao_charge": -0.23, "iao_charge_in_the_clean_stack": -0.18}, {"atom": "In99", "bonds_angstrom": {"O105": 2.122, "O184": 2.258, "O111": 2.28, "O137": 2.293, "As89": 2.647}, "iao_charge": 1.01, "iao_charge_in_the_clean_stack": 0.95}, {"atom": "O109", "bonds_angstrom": {"Al188": 1.857, "Al143": 1.944, "In97": 2.162}, "bond_angles_degrees": [105.0, 123.9, 129.3], "iao_charge": -0.84, "iao_charge_in_the_clean_stack": -0.86}, {"atom": "Al246", "bonds_angstrom": {"O116": 1.708, "O162": 1.764, "O209": 1.786, "O256": 1.84}, "bond_angles_degrees": [96.5, 100.3, 104.9, 114.7, 116.2, 123.6], "iao_charge": 1.29, "iao_charge_in_the_clean_stack": 1.3}, {"atom": "O116", "bonds_angstrom": {"Al246": 1.708, "Ga104": 1.849}, "bond_angles_degrees": [118.6], "iao_charge": -0.87, "iao_charge_in_the_clean_stack": -0.85}, {"atom": "Al177", "bonds_angstrom": {"O235": 1.731, "O173": 1.763, "O209": 1.794, "N263": 1.868}, "bond_angles_degrees": [86.0, 105.8, 108.5, 113.0, 117.5, 125.2], "iao_charge": 1.3, "iao_charge_in_the_clean_stack": 1.35}], "new_bonds_angstrom": {"In99–O137": 2.29, "In103–N263": 2.15, "Ga104–N263": 2.02, "O109–Al143": 1.94, "Al177–O209": 1.79, "Al177–N263": 1.87, "N263–H264": 1.02}, "broken_bonds_angstrom": {"As96–In99": 3.2, "O109–Al246": 2.6, "O116–Al177": 3.62, "Al130–O176": 2.79, "Al188–O203": 2.75, "Al207–O209": 3.18}, "largest_move_of_a_host_atom_angstrom": {"within 5 Å": 1.45, "beyond": 0.82}, "included_correction_for_periodic_images_eV": -0.03, "near_atoms_angstrom": {"H264": [-0.35, 0.27, -0.25], "N263": [0.35, -0.27, 0.25], "Al177": [0.03, 0.43, 1.95], "Ga104": [1.94, 0.51, -0.72], "In103": [-0.53, -2.16, -0.3], "O235": [-1.3, 1.52, 1.77], "As95": [0.41, 2.09, -1.83], "O209": [1.61, 0.84, 2.7], "As92": [-2.61, -1.07, -1.63], "O173": [-0.1, -0.81, 3.2], "O116": [2.89, 1.8, 0.21], "In87": [-1.15, 0.48, -3.19], "O115": [-1.25, -2.84, 1.56], "In101": [-0.96, 3.51, 0.05], "Al246": [2.96, 1.7, 1.91], "As96": [3.41, -1.3, -1.48], "Al170": [-1.08, -2.26, 3.23], "Al180": [-2.9, 2.18, 2.1], "Ga100": [-4.22, 0.46, -0.56], "Ga88": [2.0, -2.54, -3.08], "O162": [4.28, 0.59, 2.26], "O137": [-4.02, -2.55, 1.39], "O256": [2.72, 3.3, 2.78], "In83": [4.74, 0.29, -3.07], "O105": [-5.75, -0.3, 0.26], "O184": [4.99, -1.9, 2.45], "Al143": [-5.81, 0.89, 1.64], "In97": [5.07, 3.4], "In99": [5.77, -2.4, 0.39], "O109": [5.35, 2.7, 1.83], "Al188": [4.64, 3.53, 3.33], "As89": [-5.29, -3.91, -1.64], "O111": [5.53, -4.27, 1.67]}}], "hydrogen's_vibrations_in_r²SCAN": {"charge": "0", "stretches_with_only_that_bond's_atoms_moving_per_cm": [{"bond": "N263–H264", "length_angstrom": 1.022, "with_H": {"harmonic": 3383, "anharmonic_fundamental": 3220}, "with_D": {"harmonic": 2472, "anharmonic_fundamental": 2385}}]}, "higher_forms_with_the_passivant": {"charge 0": {"r²SCAN": [{"eV_higher": 0.34, "net_spin_moment_mu_B": 0, "new_bonds_angstrom": {"In103–N263": 2.1, "Ga104–N263": 1.96, "Al177–N263": 1.88, "N263–H264": 1.02}}, {"eV_higher": 0.82, "net_spin_moment_mu_B": 0, "new_bonds_angstrom": {"In101–O167": 2.25, "In103–N263": 2.09, "Ga104–N263": 1.91, "O149–Al177": 1.95, "Al177–N263": 2.16, "O209–Al233": 2.07, "N263–H264": 1.02}, "broken_bonds_angstrom": {"In101–O108": 2.53, "Al130–O167": 2.73, "O149–Al241": 3.01, "O165–Al213": 2.61, "O167–Al210": 2.41, "O176–Al252": 2.95}}, {"eV_higher": 1.51, "net_spin_moment_mu_B": 0, "new_bonds_angstrom": {"In103–N263": 2.02, "Ga104–N263": 1.88, "Al177–O209": 1.85, "Al177–N263": 1.78, "O235–H264": 0.98}, "broken_bonds_angstrom": {"Al177–O235": 2.91}}, {"eV_higher": 2.21, "net_spin_moment_mu_B": 0, "new_bonds_angstrom": {"As92–H264": 1.51, "In103–N263": 1.97, "Ga104–N263": 1.87, "Al177–N263": 1.82}, "broken_bonds_angstrom": {"As92–In103": 3.63}}]}}, "charges_tried_and_not_held_with_the_passivant": {"r²SCAN": {"+2": "a hole lay in the stack's own filled states, wholly or in part", "+1": "a hole lay in the stack's own filled states, wholly or in part", "−2": "the charge or a change of bonds went elsewhere in the stack"}}, "run_times": ["r²SCAN relaxation in our DFT code, 25 runs (261 to 262 atoms): 176 to 4,405 s each on 16 vCPUs (AMD EPYC, Intel Xeon, Intel Xeon 6975P-C, Intel Xeon Platinum 8259CL).", "search of the defect's forms with the learned potential PET-MAD, 4 runs (261 to 263 atoms): 463 to 593 s each on 16 vCPUs (AMD EPYC).", "r²SCAN single point with a search for lower states in our DFT code, 5 runs (261 to 262 atoms): 114 to 734 s each on 32 vCPUs (AMD EPYC, Intel Xeon).", "r²SCAN rough single points on the proposed forms in our DFT code, 11 runs (261 to 263 atoms): 54 to 366 s each on 16 vCPUs (AMD EPYC 9755, Intel Xeon, Intel Xeon 6975P-C).", "relaxations with a learned potential, and not DFT, 10 runs (261 to 263 atoms): 5 to 18 s each on one shared H100.", "HSE06 relaxation in our DFT code, 8 runs (261 to 262 atoms): 321 to 1,384 s each on 32 vCPUs (AMD EPYC, AMD EPYC 9755).", "HSE06 single point with a search for lower states in our DFT code (262 atoms): 55 s on one H200.", "HSE06 single point with a search for lower states in our DFT code, 6 runs (261 to 263 atoms): 54 to 107 s each on one H100.", "HISS single point with a search for lower states in our DFT code, 7 runs (261 to 263 atoms): 68 to 122 s each on one H100.", "TASK single point with a search for lower states in our DFT code, 6 runs (261 to 262 atoms): 143 to 269 s each on 32 vCPUs (AMD EPYC, Intel Xeon).", "r²SCAN relaxation in our DFT code, 14 runs (262 to 263 atoms): 13 to 39 s each on one H100.", "r²SCAN single point with a search for lower states in our DFT code (263 atoms): 15 s on one H100.", "HSE06 relaxation in our DFT code (263 atoms): 24 s on one H100.", "r²SCAN displacements of hydrogen in our DFT code (263 atoms): 733 s on 16 vCPUs (AMD EPYC 9755)."]}